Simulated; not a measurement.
{"formula": "K2ScCrO4", "space_group": "P2/m", "property": "electric field gradients and quadrupole couplings", "method": {"name": "r²SCAN+U (U = 1 eV on Cr)", "program": "dft", "known_error": "In our tests on 74 crystals, none a known magnet or with a U, 83 quadrupole couplings lay typically 10% from the measured ones, but small ones can be far off, and in four salts with nearly degenerate d orbitals Fe's Mössbauer splittings were mostly 1.6 to 3 times too large."}, "notes": ["The gradients are for atoms at rest. Vzz is the tensor's principal value of largest size. A coupling is the size of eQVzz/h, for the isotope's tabulated quadrupole moment Q (Stone, IAEA, INDC(NDS)-0833, 2021). A site's number counts its element's sites in the structure's order.", "The gradients are those of the magnetic state, whose order, uneven filling of the orbitals or slight distortion can give a site a gradient or an asymmetry that the structure's symmetry forbids. Where it makes a site's atoms differ, the largest is given. An NQR line leaves out the hyperfine field of that order, which would split it.", "The remaining notes are on the crystal's structure and ground state.", "In our tests on oxides, the gap in r²SCAN with a U missed measured ones by 0.5 eV on average, and was about as often too wide as too narrow.", "r²SCAN+U can choose the wrong magnetic order, or give one to a crystal that really has none."], "structure": {"cell": {"a": 5.404, "b": 3.141, "c": 6.313, "beta": 106.78}, "sites": [["K", "1a", 0, 0, 0], ["K", "1e", 0.5, 0.5, 0], ["Sc", "1f", 0, 0.5, 0.5], ["Cr", "1g", 0.5, 0, 0.5], ["O", "2m", 0.2342, 0, 0.677], ["O", "2n", 0.2851, 0.5, 0.3267]], "relaxed_in": "r²SCAN+U (U = 1 eV on Cr)", "starting_structure": "a calculated one from the Alexandria database"}, "values": {"sites": {"K1": {"Vzz_1e21_V_per_m2": -6.25, "asymmetry": 0.1, "isotope": "39K", "quadrupole_coupling_size_MHz": 9.12, "highest_NQR_line_MHz": 4.57}, "K2": {"Vzz_1e21_V_per_m2": -7.72, "asymmetry": 0.13, "isotope": "39K", "quadrupole_coupling_size_MHz": 11.3, "highest_NQR_line_MHz": 5.64}, "Sc": {"Vzz_1e21_V_per_m2": 3.72, "asymmetry": 0.19, "Vzz_axis": "at 64° to its shortest bond (to O)", "isotope": "45Sc", "quadrupole_coupling_size_MHz": 19.8, "highest_NQR_line_MHz": 4.23}, "Cr": {"Vzz_1e21_V_per_m2": 1.41, "asymmetry": 0.28, "isotope": "53Cr", "quadrupole_coupling_size_MHz": 5.1, "highest_NQR_line_MHz": 2.58}, "O1": {"Vzz_1e21_V_per_m2": 4.16, "asymmetry": 0.02, "isotope": "17O", "quadrupole_coupling_size_MHz": 2.57, "highest_NQR_line_MHz": 0.772}, "O2": {"Vzz_1e21_V_per_m2": -4.5, "asymmetry": 0.58, "isotope": "17O", "quadrupole_coupling_size_MHz": 2.78, "highest_NQR_line_MHz": 0.79}}}, "ground_state": {"method": "r²SCAN+U", "program": "dft", "energy_above_hull_meV_per_atom": 23, "magnetic_order": "antiferromagnetic"}, "run_times": {"this_property": ["r²SCAN+U single point with electric field gradients (16 atoms, 192 k-points, spin-polarised): 19 s on 16 vCPUs (Intel Xeon)."]}}